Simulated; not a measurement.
{"formula": "CuAu3", "space_group": "Pm-3m", "property": "Seebeck coefficient against doping and temperature", "of": {"carriers": "holes"}, "method": {"name": "Boltzmann equation at a constant relaxation time, on HSE06's bands with spin–orbit coupling, as our own script fitted them to its levels and r²SCAN's", "program": "The DFT code and BoltzTraP2 26.3.1", "known_error": "In our tests on five undoped semimetals at 300 K, it had the wrong sign in two, and missed the measured coefficients by 8 to 79 μV/K, while it gave another, Fe₂VAl, a false gap of about 1 eV. In later tests with the DFT code on ScAs and WSi₂, whose bands overlap by over 1 eV, it had the right signs, and missed their small coefficients by up to 7 μV/K. Our only test on a doped crystal whose bands overlap by over 0.1 eV in r²SCAN was Cu₃SbSe₄, which is really a semiconductor, and there it missed measured coefficients by up to 370 μV/K."}, "notes": ["Each mass is that of one parabolic band with as many holes and the same conductivity or Seebeck coefficient. Those are of the holes alone, and count the undoped crystal's own among them.", "While one sign of carrier conducts, the coefficient depends on how the relaxation time changes with energy, and not on its length. The second set of values has scattering in proportion to the density of states, which in doped crystals missed measurements by more, nearly always falling short, and sometimes had the wrong sign. Among undoped semimetals it had the measured sign in CoSi, NbP, NbAs, TaAs and ScAs, but on r²SCAN's bands not in Fe₂VAl.", "Doping only moves the Fermi level in the static crystal's bands, which is crude at 10²¹ per cm³. Phonon drag and polarons are left out, and whether the crystal can be so doped or so heated isn't calculated.", "The remaining notes are on the crystal's structure and ground state.", "A real form can lie above another if it is made at high pressure or temperature. DFT can also misrank two forms, as r²SCAN puts rutile above anatase, and hcp Co above bcc."], "caution": "Some of these results are doubtful; see the notes after them.", "values": {"seebeck_coefficient_microvolt_per_K": null}, "structure": {"cell": {"a": 4.01}, "sites": [["Cu", "1a", 0, 0, 0], ["Au", "3c", 0, 0.5, 0.5]], "relaxed_in": "r²SCAN", "starting_structure": "a measured one from the Crystallography Open Database"}, "ground_state": {"method": "r²SCAN", "program": "dft", "energy_above_hull_meV_per_atom": 13, "magnetic_order": "none"}, "notes_on_the_results": {"notes": ["The fit to HSE06's levels misses by more than our check allows. The interpolation misses further points by about 16 meV, which is more than our check allows. So the figures are only a guide, and aren't counted as this crystal's values.", "The bands are r²SCAN's, corrected by a fit to HSE06's own levels at 96 k-points. Near the edges the fit misses a point that is left out of it by about 70 meV, on average.", "The bands have an overlap of 2.45 eV, against an overlap of 2.10 eV in r²SCAN with spin–orbit coupling. A narrow gap or an overlap can change much with the method, and these results with it. HSE06 was made self-consistent on a thin k-mesh, which can widen a narrow gap by about 0.05 eV.", "Within 0.3 eV of their top, the valence bands have maxima at a point near k = (0.15, 0.15, 0.15) (8 valleys), at a point near k = (0.07, 0.07, 0.07) (8 valleys, 0.07 eV lower) and at Γ (one valley, 0.18 eV lower). Here k is in the reciprocal axes of the conventional cell. Valleys with a barrier of under 15 meV between them count as one.", "BoltzTraP2 interpolated the bands from 694 k-points that symmetry leaves distinct, and misses further points in and around the overlap by about 16 meV.", "If the real crystal has a gap, even HSE06 may leave it too narrow or closed, since the structure was relaxed without one, which can move the bonds that set it.", "The undoped crystal's own electrons and holes change the coefficient by 10 μV/K or more up to 10²¹ per cm³ at 300 K, up to 10²¹ at 600 K and up to 10²¹ at 900 K, and the second set's often at heavier doping and lower temperature too. Those values, of which some even have their sign reversed, hang on the overlap, and on giving electrons and holes the same relaxation time.", "The undoped values hang on the overlap, and the coefficient above all on the assumption that electrons and holes have the same relaxation time. At 900 K the two sets disagree even in its sign, so the bands alone don't settle it.", "No doping that was calculated gives the coefficient the carriers' own sign, so they have no power factor.", "The remaining notes are on the crystal's structure and ground state.", "Another structure of this formula, one from Alexandria in space group P4/mmm, lies 10 meV per atom below the crystal."]}, "run_times": {"this_property": ["r²SCAN+SOC single point with band energies, 5 runs (4 atoms, 864 k-points): from 9 s (bands at 8 k-points) to 14 s (bands at 27 k-points) on 4 vCPUs (AMD EPYC), summing to 58 s.", "r²SCAN+SOC single point with band energies, 5 runs (4 atoms, 864 k-points): from 10 s (bands at 123 k-points) to 12 s (bands at 176 k-points) on 16 vCPUs (AMD EPYC), summing to 52 s.", "Gaussian-process model of a hybrid's correction to the bands, 5 runs: 2 s each on 4 vCPUs, summing to 10 s.", "HSE06+SOC single point with band energies, 4 runs (4 atoms, 54 k-points, light settings): from 2.3 min (bands at 20 k-points) to 3.2 min (bands at 28 k-points) on 16 vCPUs (AMD EPYC), summing to 11 min.", "BoltzTraP2, band interpolation and Boltzmann transport (4 atoms, 12 bands, 694 irreducible k-points): 50 s on 4 vCPUs (Intel Xeon).", "BoltzTraP2, band interpolation and search for valleys (4 atoms, 12 bands, 694 irreducible k-points): 39 s on 4 vCPUs (Intel Xeon).", "Together these used 3.2 vCPU-hours."]}}